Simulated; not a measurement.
{"formula": "Cu", "space_group": "P6/mmm", "property": "plasma frequency and Fermi velocity", "method": {"name": "r²SCAN", "program": "The DFT code and BoltzTraP2 26.3.1", "known_error": "In our tests on 28 metals, its plasma frequencies missed the measured ones by 13% in the median and were mostly too high, most of all in the magnets Fe and FeSn, at 1.7 and 2.6 times the measured."}, "notes": ["BoltzTraP2 interpolated the bands from 420 irreducible k-points. The sums over the Fermi surface are at 300 K, without spin–orbit coupling. The plasma frequency is Drude's, unscreened. All electrons are taken to have one mean free path λ, which isn't calculated. Correlations that make electrons heavier are left out."], "values": {"plasma_frequency_eV": 8.3, "rms_fermi_velocity_1e5_m_per_s": 10.3, "resistivity_times_mean_free_path_1e-16_ohm_m2": 7.46, "lowest_plasma_frequency_eV": 8.19, "highest_plasma_frequency_eV": 8.36, "resistivity_times_mean_free_path_along_best_axis_1e-16_ohm_m2": 7.24, "resistivity_times_mean_free_path_along_worst_axis_1e-16_ohm_m2": 7.57}, "measured": ["Measured on Cu (Fm-3m): plasma energy 9.3 eV (bulk).", "Measured on Cu (Fm-3m): plasma energy 8.88 eV (Drude fit to measured dielectric function).", "Measured on Cu (Fm-3m): plasma energy 9 eV (approximate, Drude plasma energy)."], "structure": {"cell": {"a": 4.066, "c": 2.439}, "sites": [["Cu", "1a", 0, 0, 0], ["Cu", "2d", "1/3", "2/3", 0.5]], "relaxed_in": "r²SCAN", "starting_structure": "a calculated one from the Open Quantum Materials Database"}, "ground_state": {"method": "r²SCAN", "program": "dft", "energy_above_hull_meV_per_atom": 83, "magnetic_order": "none"}, "notes_on_the_results": {"notes": ["The plasma frequency is 8.36 eV in the ab plane and 8.19 along c, with a root mean square of 8.30. On their own k-mesh, these sums have 0.29 states per eV and atom at the Fermi level.", "The resistivity times λ is 7.57 × 10⁻¹⁶ Ω m² in the ab plane and 7.24 along c, with a harmonic mean of 7.46.", "The remaining notes are on the crystal's structure and ground state.", "The crystal lies 83 meV per atom above another structure of this formula, a measured one (COD 9013014) in space group Fm-3m."]}, "run_times": {"this_property": ["r²SCAN single point with band energies, 3 runs (3 atoms, 1,600 k-points): from 8 s (bands at 190 k-points) to 9 s (bands at 320 k-points) on 4 vCPUs (Intel Xeon), summing to 25 s.", "BoltzTraP2, band interpolation and Boltzmann transport, 2 runs (3 atoms, 3 bands): 6 s (190 irreducible k-points) and 7 s (420 irreducible k-points) on 4 vCPUs (AMD EPYC).", "Together these used 2.5 vCPU-minutes."]}}